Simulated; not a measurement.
{"formula": "K4MnS4", "space_group": "P4_2/nmc", "property": "band gap", "method": {"name": "HSE06, without phonons or spin–orbit coupling", "program": "dft", "known_error": "In our tests on 44 magnetic insulators of 3d metals, HSE06 missed the measured gap, mostly an edge of absorption, by 0.7 eV on average, and was usually too wide."}, "notes": ["The least direct gap is taken within one spin.", "HSE06's band edges were sought on its k-mesh, at points where the ground state's bands lie at or near their edges, and where its own levels pointed to a narrower gap. So a place that symmetry doesn't fix is usually taken from those bands, and is only rough.", "HSE06 can hold up moments and open a false gap in a compound that is really a metal, as many with one d electron or a mixed valence are.", "Coordinates of k are in the reciprocal axes of the conventional cell.", "The remaining notes are on the crystal's structure and ground state.", "r²SCAN+rVV10 can give a metal moments that are too large, or that the real one lacks, and can choose the wrong order."], "caution": "The crystal's structure or ground state is in some doubt; see the notes after the results.", "structure": {"origin_choice": 2, "cell": {"a": 8.795, "c": 6.544}, "sites": [["K", "8g", 0.25, 0.0252, 0.5934], ["Mn", "2a", 0.75, 0.25, 0.75], ["S", "8g", 0.25, 0.5371, 0.0751]], "relaxed_in": "r²SCAN+rVV10", "starting_structure": "a calculated one from the Alexandria database"}, "values": {"band_gap_eV": 0.64, "gap_type": "indirect", "valence_top_at": "Γ", "conduction_bottom_at": "near k = (0.44, 0, 0.5)", "least_direct_gap_eV": 0.76, "least_direct_gap_at": "near k = (0.17, 0, 0)"}, "ground_state": {"method": "r²SCAN+rVV10", "program": "dft", "energy_above_hull_meV_per_atom": 57, "band_gap_eV": 0.0, "magnetic_order": "ferromagnetic"}, "notes_on_the_results": {"notes": ["Both edges belong to the majority spin.", "The structure was relaxed as a metal's, since r²SCAN+rVV10 leaves it no gap.", "The remaining notes are on the crystal's structure and ground state.", "A distortion to a lower symmetry strains the crystal by up to 2.0% and shifts atoms by up to 0.07 Å, which is averaged out in the structure that is given.", "The ground state's bands, in r²SCAN+rVV10, touch or overlap only slightly, and that functional can close a real gap."]}, "run_times": {"this_property": ["HSE06 single point with band energies, 3 runs (18 atoms, 36 k-points, spin-polarised): from 70 s (bands at 8 k-points) to 1.8 min (bands at 9 k-points) on 32 vCPUs (Intel Xeon), summing to 4.7 min.", "PBEsol+U single point, 2 runs (18 atoms, 8 k-points, spin-polarised): 14 to 20 s each on 4 vCPUs (Intel Xeon).", "PBEsol+U search for the lowest filling of the orbitals (18 atoms, 8 k-points, spin-polarised, light settings): 15 s on 4 vCPUs (Intel Xeon).", "Together these used 2.6 vCPU-hours."]}}